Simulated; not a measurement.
{"formula": "Na5CeO5", "space_group": "C2/m", "property": "band gap", "method": {"name": "HSE06, without phonons or spin–orbit coupling", "program": "dft", "known_error": "We have no test on such magnets, and in our tests on 44 magnetic insulators of 3d metals HSE06 missed the measured gap by 0.7 eV on average."}, "notes": ["The least direct gap is taken within one spin.", "HSE06's band edges were sought on its k-mesh, at points where the ground state's bands lie at or near their edges, and where its own levels pointed to a narrower gap. So a place that symmetry doesn't fix is usually taken from those bands, and is only rough.", "Coordinates of k are in the reciprocal axes of the conventional cell.", "The remaining notes are on the crystal's structure and ground state.", "r²SCAN leaves the 4f electron of trivalent Ce at the Fermi level, which can make an insulator a metal. A partly filled 4f shell has several states in r²SCAN, and a calculation can end in one that is up to 0.1 eV per atom above the lowest.", "Without a U, r²SCAN can turn an insulating oxide or halide with moments into a metal.", "r²SCAN can give a metal moments that are too large, or that the real one lacks, and can choose the wrong order."], "caution": "The crystal's structure or ground state is in some doubt; see the notes after the results.", "structure": {"cell": {"a": 10.963, "b": 4.642, "c": 6.612, "beta": 108.51}, "sites": [["Na", "2a", 0, 0, 0], ["Na", "4i", 0.3039, 0, 0.1715], ["Na", "4i", 0.3205, 0, 0.6433], ["Ce", "2c", 0, 0, 0.5], ["O", "2d", 0, 0.5, 0.5], ["O", "4i", 0.1423, 0, 0.3324], ["O", "4i", 0.1536, 0, 0.8152]], "relaxed_in": "r²SCAN", "starting_structure": "a calculated one from the Alexandria database"}, "values": {"band_gap_eV": 0.41, "gap_type": "indirect", "valence_top_at": "zone-boundary point k = (1, 0, −0.5)", "conduction_bottom_at": "near k = (0.56, 0.04, 0.25)", "least_direct_gap_eV": 0.48, "least_direct_gap_at": "near k = (0.67, 0, 0.25)", "sizes_of_the_largest_moments_within_atomic_spheres_μB": {"O": 0.43}}, "ground_state": {"method": "r²SCAN", "program": "dft", "energy_above_hull_meV_per_atom": 33, "band_gap_eV": 0.0, "magnetic_order": "ferromagnetic", "kind_of_order_is_decided_in_this_method": false}, "notes_on_the_results": {"notes": ["Both edges belong to the minority spin.", "The remaining notes are on the crystal's structure and ground state.", "The magnetic order is undecided, since the lowest states are too close to rank with confidence.", "The ground state's Fermi level lies about 0.2 eV below a gap of about 2.3 eV, with 1 hole between them for every 11 atoms."]}, "run_times": {"this_property": ["HSE06 single point with band energies, 2 runs (11 atoms, 108 k-points, spin-polarised): 3.6 min (bands at 12 k-points) and 6.8 min (bands at 9 k-points) on 16 vCPUs.", "PBEsol+U single point (11 atoms, 16 k-points, spin-polarised): 11 s on 4 vCPUs (AMD EPYC).", "HSE06 single point (11 atoms, 108 k-points, spin-polarised): 6.8 min on 16 vCPUs (AMD EPYC).", "Together these used 4.6 vCPU-hours."]}}